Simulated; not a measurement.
{"formula": "NaBaCrH6", "space_group": "F-43m", "property": "relaxed structure and formation energy", "method": {"name": "r²SCAN", "program": "dft", "known_error": "On compounds other than oxides and halides in our tests, it missed measured formation enthalpies by 0.06 eV per atom and volumes by 1.6% on average. Its competing phases and elements may have used any of our builds. Put on one zero, their energies agreed within 0.13 meV per atom in nine of ten, but about one magnetic run in fifty ended in another state."}, "notes": ["A learned potential took the relaxation's first steps, and DFT finished it. No distortion of lower symmetry was looked for, except any that an order of spins or orbitals brings, so the crystal may be unstable against one.", "The hull is built from a list of measured and predicted phases of these elements, in the same method. Most of those were relaxed by a learned potential and then loosely by DFT, which in a few left the potential's cell as it was.", "In our tests the cohesive energies of 22 transition metals missed by 0.4 eV per atom on average, and a compound carries its elements' errors in proportion.", "The formation energy leaves out zero-point energy, which matters with so much hydrogen.", "The formation energy is relative to bcc Na, bcc Ba, antiferromagnetic bcc Cr and H₂ molecules.", "Our list of phases has no other structure of this formula, so none was compared.", "Its gap is called direct or indirect in the zone of the magnetic cell, which is twice as large as the crystal's primitive cell and folds its bands.", "r²SCAN can choose the wrong magnetic order, or give one to a crystal that really has none."], "caution": "Some of these results are doubtful; see the notes after them.", "values": {"formation_energy_eV_per_atom": -0.388, "energy_above_hull_meV_per_atom": 0, "cohesive_energy_eV_per_atom": 2.68, "band_gap_eV": 3.21, "gap_is_direct": true, "least_direct_gap_eV": 3.21, "density_g_per_cm3": 3.05, "volume_Å3_per_atom": 13.2, "magnetic_order": "antiferromagnetic", "kind_of_order_is_decided_in_this_method": true, "net_moment_μB_per_formula_unit": 0.0, "dimensions_of_bonding": 3, "is_polar": false, "nearest_neighbours_Å": {"Cr–H": 1.72, "Ba–H": 2.77, "Na–H": 2.77}, "neighbours": {"Na": "12 H at 2.77 Å [NaH₁₂ cuboctahedron]", "Ba": "12 H at 2.77 Å [BaH₁₂ cuboctahedron]", "Cr": "6 H at 1.72 Å [CrH₆ octahedron]", "H": "1 Cr at 1.72 Å, 2 Na at 2.77 Å and 2 Ba at 2.77 Å"}, "shortest_distances_of_other_pairs_Å": {"Na–Cr": 3.38, "Ba–Cr": 3.38, "Na–Ba": 3.9}, "lowest_mixture_of_other_formulas": [{"formula": "Ba2CrH7", "space_group": "C2/c", "share_of_atoms": 0.37, "formation_energy_eV_per_atom": -0.486, "structure_is_by_analogy": true}, {"formula": "Na3CrH6", "space_group": "Pnma", "share_of_atoms": 0.37, "formation_energy_eV_per_atom": -0.263, "structure_is_by_analogy": true}, {"formula": "BaCrH5", "space_group": "Pnma", "share_of_atoms": 0.259, "formation_energy_eV_per_atom": -0.383, "structure_is_by_analogy": true}], "energy_above_that_mixture_meV_per_atom": -11}, "structure": {"cell": {"a": 7.803}, "sites": [["Na", "4a", 0, 0, 0], ["Ba", "4b", 0.5, 0.5, 0.5], ["Cr", "4c", 0.25, 0.25, 0.25], ["H", "24g", 0.0292, 0.25, 0.25]], "relaxed_in": "r²SCAN", "before_relaxation": {"source": "a calculated one, made by putting other elements into a structure from the Materials Project or the Crystallography Open Database and relaxing it with the learned potential PET-OMat", "space_group": "F-43m", "cell": {"a": 7.875}, "sites": [["Na", "4a", 0, 0, 0], ["Ba", "4b", 0.5, 0.5, 0.5], ["Cr", "4c", 0.25, 0.25, 0.25], ["H", "24g", 0.0296, 0.25, 0.25]]}}, "notes_on_the_results": {"notes": ["Through its 12 H, Na shares faces with 6 Ba and 4 Cr, and corners with 12 Na. Through its 12 H, Ba shares faces with 6 Na and 4 Cr, and corners with 12 Ba. Through its 6 H, Cr shares faces with 4 Na and 4 Ba.", "The relaxed crystal is itself among the listed phases, one from our own calculations.", "Without a U, the gap in r²SCAN of a compound with moments on an open d shell can be several times too narrow."]}, "run_times": {"relaxation_and_ground_state": ["r²SCAN single point, 7 runs: from 5 s (9 atoms, 4×4×4 k-mesh, light settings) to 14 s (18 atoms, 32 k-points, spin-polarised, light settings) on 4 vCPUs (Intel Xeon), summing to 71 s.", "r²SCAN single point (18 atoms, 216 k-points, spin-polarised): 6 s on 16 vCPUs (AMD EPYC).", "r²SCAN relaxation (9 atoms, 4×4×4 k-mesh, spin-polarised, 4 steps): 14 s on 4 vCPUs (Intel Xeon).", "r²SCAN single point with band energies, 3 runs (18 atoms, 216 k-points, spin-polarised): from 15 s (bands at 27 k-points) to 29 s (bands at 49 k-points) on 16 vCPUs (Intel Xeon), summing to 65 s.", "Together these used 25 vCPU-minutes."]}}